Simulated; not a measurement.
{"material": "amorphous SiO₂/largely crystalline HfO₂ with an oxide layer of 75% B and 25% Hg", "family": "dipole layers between amorphous silica and largely crystalline hafnia", "design": {"dopant": "Hg", "codopant": "B", "share": 75}, "added_cations_1e14_per_cm2": {"B": 5.44, "Hg": 1.81}, "method": "Learned potentials made this structure. NEP89 quenched the two films, and PET-MAD relaxed them, and then, with every mass set to 25 u, melted the middle of the stack at 5000 K, held it at 3200 K for 4.5 ps, cooled it to 1400 K in 9 ps and then to 100 K, and relaxed it. r²SCAN at 500 eV (PAW, Γ point, dipole correction) then relaxed it for up to 12 steps, towards 0.12 eV/Å. Atoms tagged 0 stayed where the potentials put them, and those tagged 2 moved as one body. The undoped stacks' and crystalline oxides' values were calculated beforehand in the DFT code, with the same PAW files. A threshold shift is the vacuum step of a blank, which is the same stack with a layer of HfO₂, less this stack's.", "check_against_measurements": "This method missed its check: for six elements, differences between mean shifts were 0.32 V off, where 0.25 was allowed and predicting no change gives 0.44. That supports a large change's direction, and not its size. The other quantities are unchecked. No measured shift was compared for B. No measured shift was compared for Hg.", "limits": "There is no silicon channel, gate metal or fixed charge, and the layer was put at the interface by hand. The potentials have no explicit long-range electrostatics. PET-MAD's energies favour large dipoles more than r²SCAN's do, so it probably exaggerates differences between layers. The slab's free faces can set its gap. The melt's height is fixed by an assumed volume for each oxide, which the added thickness mostly repeats.", "note": "This is one small glass. Its step scatters from glass to glass by 0.6 to 1.2 V, depending on the layer, so only the mean of many is a prediction. A state's shares are as the DFT code divides it among the atoms, and another division would give other shares.", "zero_of_the_shifts": "The blank only adds HfO₂ to HfO₂, which should shift nothing, yet its vacuum step lies 0.26 ± 0.05 V from that of the stack with no layer, for an unknown cause. So the zero of these shifts is unsure by about that much, and those from the blank were mostly more negative than the measured ones.", "threshold_shift_of_all_cells_V": {"mean": -0.563, "standard_error": 0.1, "cells": 96, "mean_from_the_stack_with_no_layer": -0.303}, "r2SCAN": {"vacuum_step_hafnia_less_silica_eV": -1.85, "slab_gap_eV": 1.14, "highest_filled_state_shares": {"Si": 0.02, "O": 0.93, "Hf": 0.01, "Hg": 0.03, "B": 0.01}, "lowest_empty_state_shares": {"Si": 0.01, "O": 0.49, "Hf": 0.03, "Hg": 0.47, "B": 0.0}, "threshold_shift_V": -0.171, "largest_force_left_eV_per_angstrom": 1.0, "dopants": {"B": {"effective_coordination_number": 2.95, "oxygen_bond_angstrom": 1.375, "share_of_its_oxygens_on_Si": 0.38, "share_of_its_oxygens_on_Hf": 0.5}, "Hg": {"effective_coordination_number": 2.38, "oxygen_bond_angstrom": 2.177, "share_of_its_oxygens_on_Si": 0.2, "share_of_its_oxygens_on_Hf": 0.8}}, "Si_O_Si_bridges": 43, "oxygens_on_one_Si": 10, "O_O_bonds": 0}, "structure_from_the_learned_potentials": {"cell_angstrom": [10.5, 10.5, 29.0], "elements": "Si O O Si O O Si O O O O O O O O O O O Si Si O Si O O O O Si Si O O Si O O Si Si O Si O Si Si O O O O Si Si O O O O O O O Si Si O O O Si Si Si O O Si O O O Si O O O Si O Hf Hf O Hf O O O Hf O O Hf O O O O O O Hf Hf Hf O O O O Hf O Hf Hf O O Hf Hf O O Hf O Hf Hf O Hf O Hf O Hf O O O O O Hf O O Hf O O O Hf O O O O O O O O O O O Hf O Hf O O Hg B O O O B O Hg B O O O O O B B B", "tags": "1101100101110010011011110110010001000101000001111001001000110110100010101112221221122122211212112222111212211222211211112211221211212112212211121111111111111111111", "positions_angstrom": [[4.102, 9.913, 11.575], [3.646, 6.867, 9.772], [6.627, 9.704, 5.552], [9.408, 1.93, 12.231], [0.357, 6.505, 12.611], [6.718, 4.893, 7.746], [4.509, 2.993, 8.459], [5.895, 2.906, 9.299], [7.6, 8.615, 7.843], [7.95, 1.256, 11.87], [5.476, 5.987, 11.398], [9.196, 8.443, 10.016], [5.556, 5.339, 5.408], [1.045, 4.351, 6.069], [3.974, 9.749, 9.971], [8.348, 3.036, 8.409], [1.243, 9.675, 5.683], [9.827, 2.831, 10.88], [1.289, 6.142, 11.365], [0.204, 8.68, 6.459], [4.281, 8.344, 12.0], [6.924, 0.026, 11.606], [1.008, 7.288, 10.226], [6.856, 7.278, 9.988], [4.457, 6.346, 7.528], [9.657, 0.356, 15.999], [4.097, 6.87, 11.331], [7.862, 9.688, 6.628], [9.864, 2.401, 6.372], [1.103, 4.689, 10.623], [4.021, 10.445, 8.568], [7.293, 3.114, 5.96], [2.915, 6.08, 5.435], [0.74, 3.179, 10.098], [3.371, 5.82, 8.591], [4.822, 3.277, 6.879], [7.117, 3.914, 8.989], [7.088, 9.274, 12.59], [1.555, 5.878, 6.325], [10.437, 7.192, 14.035], [3.652, 4.265, 9.008], [3.831, 10.454, 5.448], [1.917, 5.953, 7.906], [3.85, 1.557, 8.658], [6.113, 4.17, 6.407], [1.368, 0.557, 11.371], [7.078, 9.95, 10.081], [1.724, 1.981, 10.634], [5.339, 0.441, 11.795], [1.891, 1.73, 6.301], [5.171, 9.845, 7.587], [1.068, 4.062, 15.721], [8.015, 0.734, 7.117], [0.844, 2.901, 6.805], [7.599, 6.713, 14.96], [9.223, 9.119, 5.95], [2.683, 10.059, 7.733], [0.941, 3.118, 8.419], [0.263, 8.613, 9.661], [7.679, 8.57, 9.474], [2.395, 0.167, 6.246], [8.818, 7.108, 13.957], [1.229, 1.464, 14.917], [8.362, 2.306, 6.938], [0.951, 9.91, 10.315], [4.749, 7.971, 5.529], [0.517, 7.113, 6.067], [4.431, 6.442, 5.914], [7.3, 4.936, 10.239], [0.293, 8.938, 8.066], [0.081, 0.78, 12.313], [5.069, 9.499, 5.987], [0.383, 6.252, 15.25], [6.124, 1.951, 19.398], [6.162, 9.038, 19.48], [3.708, 9.088, 21.772], [4.825, 7.339, 22.061], [6.19, 0.336, 23.534], [3.09, 0.338, 16.025], [3.706, 5.593, 21.773], [4.823, 0.338, 22.058], [4.761, 9.006, 17.997], [7.599, 10.316, 16.92], [7.489, 9.082, 23.162], [3.708, 2.09, 21.771], [7.804, 4.946, 18.383], [8.958, 5.585, 21.773], [6.234, 2.082, 21.575], [8.633, 0.332, 23.584], [6.92, 5.296, 14.728], [9.027, 0.537, 18.231], [2.24, 9.086, 23.166], [1.184, 5.458, 19.428], [3.384, 3.84, 23.585], [0.064, 1.912, 17.734], [7.9, 2.528, 18.507], [8.633, 3.831, 23.583], [4.823, 3.841, 22.059], [8.638, 7.334, 23.59], [7.485, 2.081, 23.159], [1.084, 2.251, 19.425], [10.255, 0.337, 19.921], [10.357, 3.827, 20.021], [2.237, 2.088, 23.161], [9.06, 7.017, 18.137], [0.941, 3.839, 23.535], [8.96, 9.082, 21.772], [1.005, 8.998, 19.272], [0.601, 8.668, 14.328], [10.077, 7.334, 22.064], [10.073, 3.833, 22.06], [0.988, 9.077, 21.582], [7.488, 5.583, 23.162], [7.424, 0.192, 19.469], [1.19, 10.082, 15.622], [3.389, 7.341, 23.592], [10.192, 2.656, 15.551], [10.308, 7.334, 19.965], [4.938, 1.781, 17.846], [4.941, 0.28, 19.97], [6.236, 9.08, 21.578], [6.196, 7.334, 23.535], [3.734, 0.219, 17.89], [10.493, 5.697, 17.92], [6.191, 3.837, 23.533], [2.237, 5.589, 23.165], [7.416, 7.434, 19.24], [0.984, 2.082, 21.577], [5.406, 3.831, 19.906], [3.5, 7.29, 17.347], [6.235, 5.584, 21.577], [9.831, 9.014, 18.082], [0.986, 5.582, 21.579], [2.255, 3.799, 19.093], [7.994, 9.956, 14.567], [3.384, 0.34, 23.583], [8.957, 2.081, 21.769], [4.212, 7.958, 15.534], [0.946, 7.333, 23.54], [0.942, 0.338, 23.534], [5.042, 7.358, 20.057], [6.081, 5.698, 19.33], [1.899, 9.076, 17.328], [10.074, 0.333, 22.06], [2.272, 7.257, 19.106], [2.216, 0.438, 19.185], [3.301, 2.447, 15.127], [1.258, 5.412, 15.884], [8.123, 7.08, 16.432], [4.931, 6.004, 17.788], [5.505, 9.791, 14.446], [6.566, 6.073, 10.552], [9.396, 2.667, 13.665], [5.243, 4.136, 14.958], [8.172, 3.73, 17.802], [6.488, 7.899, 14.558], [2.355, 5.916, 16.511], [2.809, 6.153, 12.001], [8.708, 3.586, 16.577], [2.719, 0.055, 12.15], [6.854, 9.374, 13.977], [5.23, 8.543, 14.936], [8.334, 10.323, 15.798]]}, "structure_after_r2SCAN": {"cell_angstrom": [10.5, 10.5, 29.0], "elements": "Si O O Si O O Si O O O O O O O O O O O Si Si O Si O O O O Si Si O O Si O O Si Si O Si O Si Si O O O O Si Si O O O O O O O Si Si O O O Si Si Si O O Si O O O Si O O O Si O Hf Hf O Hf O O O Hf O O Hf O O O O O O Hf Hf Hf O O O O Hf O Hf Hf O O Hf Hf O O Hf O Hf Hf O Hf O Hf O Hf O O O O O Hf O O Hf O O O Hf O O O O O O O O O O O Hf O Hf O O Hg B O O O B O Hg B O O O O O B B B", "tags": "1101100101110010011011110110010001000101000001111001001000110110100010101112221221122122211212112222111212211222211211112211221211212112212211121111111111111111111", "positions_angstrom": [[4.102, 9.838, 11.594], [3.632, 6.864, 9.775], [6.627, 9.704, 5.552], [9.41, 1.766, 12.096], [0.369, 6.444, 12.585], [6.718, 4.893, 7.746], [4.509, 2.993, 8.459], [5.893, 2.911, 9.3], [7.6, 8.615, 7.843], [7.947, 1.083, 11.901], [5.483, 5.95, 11.384], [9.21, 8.424, 10.014], [5.556, 5.339, 5.408], [1.045, 4.351, 6.069], [4.032, 9.771, 9.988], [8.348, 3.036, 8.409], [1.243, 9.675, 5.683], [9.804, 2.7, 10.795], [1.285, 6.058, 11.324], [0.204, 8.68, 6.459], [4.229, 8.267, 12.004], [6.933, -0.158, 11.664], [0.974, 7.186, 10.194], [6.88, 7.214, 9.958], [4.457, 6.346, 7.528], [9.339, 0.114, 16.056], [4.089, 6.798, 11.322], [7.862, 9.688, 6.628], [9.864, 2.401, 6.372], [1.068, 4.592, 10.646], [4.021, 10.445, 8.568], [7.293, 3.114, 5.96], [2.915, 6.08, 5.435], [0.738, 3.104, 10.064], [3.371, 5.82, 8.591], [4.822, 3.277, 6.879], [7.117, 3.914, 8.989], [7.168, 9.061, 12.62], [1.555, 5.878, 6.325], [10.421, 6.696, 14.09], [3.652, 4.265, 9.008], [3.831, 10.454, 5.448], [1.917, 5.953, 7.906], [3.85, 1.557, 8.658], [6.113, 4.17, 6.407], [1.408, 0.47, 11.319], [7.052, 9.845, 10.128], [1.724, 1.91, 10.61], [5.38, 0.271, 11.957], [1.891, 1.73, 6.301], [5.171, 9.845, 7.587], [1.358, 3.51, 15.42], [8.015, 0.734, 7.117], [0.844, 2.901, 6.805], [7.565, 6.097, 14.995], [9.223, 9.119, 5.95], [2.683, 10.059, 7.733], [0.941, 3.118, 8.419], [0.276, 8.543, 9.636], [7.691, 8.511, 9.46], [2.395, 0.167, 6.246], [8.849, 6.303, 14.012], [1.037, 0.75, 14.889], [8.362, 2.306, 6.938], [1.054, 9.786, 10.296], [4.749, 7.971, 5.529], [0.517, 7.113, 6.067], [4.431, 6.442, 5.914], [7.33, 4.894, 10.263], [0.293, 8.938, 8.066], [0.075, 0.633, 12.212], [5.069, 9.499, 5.987], [0.632, 5.665, 15.073], [6.364, 1.502, 19.254], [6.536, 8.57, 19.232], [3.947, 8.597, 21.572], [5.064, 6.849, 21.861], [6.43, -0.154, 23.334], [3.137, 0.027, 16.078], [3.946, 5.102, 21.573], [5.062, -0.152, 21.859], [5.072, 8.468, 17.783], [7.786, 9.346, 17.26], [7.728, 8.591, 22.962], [3.947, 1.6, 21.571], [8.086, 4.456, 18.326], [9.198, 5.095, 21.573], [6.474, 1.592, 21.375], [8.872, -0.158, 23.384], [6.896, 4.632, 15.037], [9.223, 0.124, 18.236], [2.479, 8.596, 22.966], [1.405, 4.916, 19.234], [3.623, 3.349, 23.385], [0.436, 1.256, 17.567], [8.155, 2.035, 18.346], [8.872, 3.34, 23.383], [5.062, 3.35, 21.859], [8.877, 6.843, 23.39], [7.724, 1.591, 22.96], [1.403, 1.741, 19.277], [10.518, -0.198, 19.746], [10.623, 3.294, 19.779], [2.477, 1.598, 22.961], [9.334, 6.615, 17.944], [1.181, 3.348, 23.335], [9.199, 8.591, 21.572], [1.35, 8.499, 19.197], [0.362, 8.159, 14.726], [10.316, 6.843, 21.864], [10.312, 3.343, 21.86], [1.228, 8.586, 21.382], [7.727, 5.092, 22.962], [7.69, -0.176, 19.525], [1.022, 9.58, 15.936], [3.628, 6.85, 23.392], [10.199, 2.159, 15.322], [10.532, 6.939, 19.728], [5.202, 1.329, 17.596], [5.192, -0.196, 19.694], [6.475, 8.589, 21.378], [6.435, 6.843, 23.335], [4.03, -0.33, 17.852], [10.7, 5.243, 17.736], [6.431, 3.346, 23.333], [2.476, 5.098, 22.965], [7.755, 6.952, 19.152], [1.224, 1.592, 21.377], [5.65, 3.352, 19.701], [3.775, 6.774, 17.263], [6.475, 5.093, 21.377], [10.376, 8.663, 17.698], [1.225, 5.092, 21.379], [2.529, 3.296, 18.867], [7.859, 9.367, 14.787], [3.623, -0.151, 23.384], [9.196, 1.59, 21.569], [4.279, 7.268, 15.396], [1.185, 6.842, 23.34], [1.181, -0.152, 23.335], [5.318, 6.893, 19.801], [6.385, 5.228, 19.233], [2.387, 8.605, 17.259], [10.313, -0.158, 21.86], [2.52, 6.718, 18.976], [2.514, -0.1, 19.15], [2.879, 2.077, 15.719], [1.549, 4.897, 15.696], [8.128, 6.635, 16.413], [5.22, 5.374, 17.599], [5.492, 9.166, 14.434], [6.583, 6.028, 10.547], [9.446, 2.496, 13.553], [5.304, 3.688, 16.211], [8.465, 3.28, 17.729], [6.5, 7.223, 14.379], [2.606, 5.326, 16.41], [2.8, 6.054, 11.972], [9.02, 3.188, 16.515], [2.739, 0.025, 12.16], [6.828, 8.938, 13.966], [5.289, 7.866, 14.785], [8.228, 9.704, 15.998]]}, "run_times": ["melt and quench of 2 cells with the learned potential PET-MAD, 64 runs (163 atoms): 2,008 to 6,392 s each on 4 vCPUs (AMD EPYC, Intel Xeon).", "r²SCAN relaxation, 120 runs (163 atoms): 135 to 1,587 s each on 16 vCPUs (AMD EPYC, Intel Xeon).", "HSE06 single point, 3 runs (163 atoms): 745 to 1,022 s each on 16 vCPUs (Intel Xeon)."]}